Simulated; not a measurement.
{"step": "CH3NCH2O* → CH3NCHO* + H*", "face": "Cu(111)", "about": "Part of a network of reactions for the thermal atomic layer deposition of Cu on itself. The slab was cut from the crystal at rev-vdW-DF2's lattice (a = 3.608 Å), and is 6.2 Å thick, with its lowest 50% of atoms held. In rev-vdW-DF2's tests of this slab with Cl, CO and an adatom, a finer k-mesh than the energies' moved an energy of adsorption by up to 0.02 eV (1.4%), a wider cell (where the site was the same) by 0.03 eV (2.2%), and more held layers by 0.04 eV (3.0%), where the percentages are of those energies' mean size.", "method": "Plane-wave PAW DFT in our DFT code. rev-vdW-DF2 made the structures and vibrations, from starts that learned potentials proposed, and r²SCAN+rVV10, optB88-vdW and RPBE are single points on those structures. optB88-vdW is close kin to rev-vdW-DF2, so their agreement shows little, and RPBE has no dispersion, so it binds large fragments too weakly. A star marks what is adsorbed. Each fragment is alone in its cell on a clean face, where a film that grows is crowded and rough. Energies are electronic, with no zero-point energy unless they say so. The slab is Cu64, with its lowest 32 atoms held, in a cell of 0.90 nm² by 22.5 Å, with a dipole correction. Its k-mesh is 2×2 shifted for structures and 4×4 shifted for energies, which are extrapolated from a Gaussian smearing of 0.2 eV. Each energy had a search for lower electronic states. rev-vdW-DF2's also tested for a magnet, and the other methods have spin only where it found one. Wavenumbers are with the slab held still, so by the reduced mass the stretch of a bond to one of its atoms is too low, by up to about half where that atom is much the lighter. Reactants and products are each at their lowest found, and apart, from runs that aren't among those timed here. Atoms count as bonded within 1.22 times the sum of their covalent radii plus 0.1 Å, and hollows of different stacking aren't told apart.", "search": "The learned potential PET-MAD began 18 scans and 40 guesses with the bonds half made, and refined the lowest, which it also tried at 24 other places. Another learned potential climbed from 32 copies of the lowest tops. DFT tried 4 of the lowest paths, and a lower one may exist. Moves between sites and conformers are taken to be faster than the step. One calculator jumped between all these structures, which is the likely cause of any warning on its trajectory's energy.", "known_errors": ["Against 15 barriers of small molecules on Ru, Rh, Ir and NiAl, derived from measurements (three are those of functionals that match molecular beams, one of them RPBE), the mean absolute error was 0.41 eV (46% of the mean size) in rev-vdW-DF2, 0.50 (55%) in r²SCAN+rVV10, 0.35 (39%) in optB88-vdW and 0.16 (18%) in RPBE. On average rev-vdW-DF2 put the 7 from the gas 0.56 eV (77%) too low, the 5 splittings on the surface 0.29 eV (31%) too low and the 3 recombinations 0.28 eV (22%) too high. In rev-vdW-DF2, 29 differences between them of over 0.2 eV (0.87 on average) were 58% off, and 86% had the right sign. So rev-vdW-DF2 missed our pass mark (0.2 eV and 25%, with differences under 50% off and 85% right in sign). RPBE met it. Trends between faces are barely tested. No measured case had a halogen, a precursor or a large ligand, or was on Mo or a silicide.", "A random 162 steps were searched again on PET-MAD alone, about three times as hard and from another seed. In rev-vdW-DF2 its top was over 0.1 eV lower (about 14% of a typical barrier) in 24, and that much higher in 11. Only 10 of the lower ones were converged saddles that lead to the products, and those were at most 0.5 eV lower.", "As a test of the program alone, VASP made r²SCAN+rVV10 single points on the same structures for 1099 steps of smaller fragments without spin. Its barriers differed from our DFT code's by a mean 0.004 eV (0.6% of their mean size), and by at most 0.03."], "outcome": "The top is a saddle that was converged on DFT's forces, with a negative curvature along its mode. DFT relaxations from its two sides gave the structures before and after it. Those could stop at 0.05 eV/Å, so either may be a shelf and no true minimum.", "top_above_the_reactants_eV": {"rev-vdW-DF2": 0.71, "r²SCAN+rVV10": 0.72, "optB88-vdW": 0.76, "RPBE": 0.69, "range": "0.07 eV, 10% of their mean size (0.05 eV without RPBE)"}, "reaction_energy_eV": {"rev-vdW-DF2": -0.73, "r²SCAN+rVV10": -0.74, "optB88-vdW": -0.72, "RPBE": -0.98, "range": "0.26 eV, 33% of their mean size (0.02 eV without RPBE)", "signs": "agree"}, "rates": {"about": "By transition-state theory, at kT/h over the highest in free energy of the top and the two sides, with no tunnelling, diffusion or count of equivalent paths. Where two fragments meet, a constant is per site, and is to be multiplied by both coverages. The adsorbate's atoms vibrate harmonically on a rigid slab, with imaginary modes and those under 50 cm⁻¹ raised to that, which understates the entropy of what is loosely bound.", "°C": [200, 300, 400], "forward": {"rev-vdW-DF2_zero_point_change_to_the_top_eV": -0.17, "rev-vdW-DF2_prefactor_over_the_top_at_300_°C_per_s": "3.0e+13", "log10_rate_constant_per_s": {"rev-vdW-DF2": [7.7, 8.8, 9.5], "r²SCAN+rVV10": [7.6, 8.7, 9.5], "optB88-vdW": [7.2, 8.4, 9.2], "RPBE": [7.8, 8.9, 9.7], "range": [0.6, 0.5, 0.5], "range_without_RPBE": [0.5, 0.4, 0.3]}}, "backward": {"rev-vdW-DF2_zero_point_change_to_the_top_eV": -0.05, "rev-vdW-DF2_prefactor_over_the_top_at_300_°C_per_s": "3.3e+12", "log10_rate_constant_per_s": {"rev-vdW-DF2": [-2.3, 0.3, 2.1], "r²SCAN+rVV10": [-2.5, 0.2, 2.0], "optB88-vdW": [-2.7, 0.0, 1.9], "RPBE": [-4.8, -1.7, 0.4], "range": [2.5, 2.0, 1.7], "range_without_RPBE": [0.4, 0.3, 0.2]}}}, "in_rev-vdW-DF2": {"apart": {"CH3NCH2O*": "N to 2 Cu; O to 2 Cu", "CH3NCHO*": "N to 1 Cu; O to 1 Cu", "H*": "H to 3 Cu"}, "along_the_path": {"before": {"eV_against_the_top_on_the_structures_mesh": -0.7, "parting_C6–H7_Å": 1.11, "bonded": "N to 2 Cu; O to 2 Cu"}, "top": {"eV_against_the_top_on_the_structures_mesh": 0.0, "parting_C6–H7_Å": 1.42, "bonded": "N to 1 Cu; C to 1 Cu; H to 1 Cu; O to 2 Cu"}, "after": {"eV_against_the_top_on_the_structures_mesh": -1.56, "parting_C6–H7_Å": 4.09, "bonded": "N to 1 Cu; H to 3 Cu; O to 1 Cu"}}, "at_the_top": {"bonds_to_the_slab_Å": {"N5–Cu(s)": [1.97], "C6–Cu(s)": [2.38], "H7–Cu(s)": [1.67], "O9–Cu(s)": [1.98, 2.14]}, "own_bonds_Å": {"C1–H2": 1.11, "C1–H3": 1.1, "C1–H4": 1.1, "C1–N5": 1.46, "N5–C6": 1.38, "C6–H8": 1.11, "C6–O9": 1.36}, "bader_charge_e": -0.85, "bader_charges_e": {"C1": 0.32, "H2": -0.0, "H3": 0.01, "H4": 0.02, "N5": -1.01, "C6": 0.97, "H7": -0.12, "H8": 0.05, "O9": -1.09}, "work_function_eV": {"clean": 5.02, "with_it": 4.5}, "d_band_centre_of_the_bonded_atoms_when_clean_eV": -2.44, "largest_move_of_a_slab_atom_Å": 0.18, "wavenumbers_cm-1": "836i 64 102 132 166 207 235 316 420 481 589 856 999 1055 1062 1098 1134 1228 1298 1389 1421 1424 1475 2802 2878 2925 3010", "structure_Å": "C1 0.00 0.00 2.87; H2 1.08 -0.09 2.63; H3 -0.14 -0.33 3.91; H4 -0.27 1.06 2.79; N5 -0.83 -0.78 1.96; C6 -0.71 -2.14 2.13; H7 0.52 -2.57 1.56; H8 -0.41 -2.46 3.15; O9 -1.66 -2.95 1.59; Cu(s) -1.18 -0.02 0.18; Cu(s) 0.25 -2.19 -0.05; Cu(s) -1.21 -4.40 0.09; Cu(s) -2.57 -2.18 0.00"}}, "run_times": ["a search for a fragment's poses with the learned potential PET-MAD (73 atoms): 613 s on 16 vCPUs (AMD EPYC).", "a search for a step's saddles with the learned potential PET-MAD (73 atoms): 561 s on 16 vCPUs (Intel Xeon).", "rev-vdW-DF2 search for a saddle and its ends in our DFT code, with the learned potential PET-MAD choosing the steps, 2 runs (73 atoms): 892 to 988 s each on 16 vCPUs (AMD EPYC, Intel Xeon).", "rev-vdW-DF2 relaxation of a slab in our DFT code (64 atoms): 33 s on 16 vCPUs (AMD EPYC).", "rev-vdW-DF2 single point on a slab in our DFT code, with a search for lower electronic states, 3 runs (64 to 73 atoms): 61 to 339 s each on 16 vCPUs (AMD EPYC, Intel Xeon).", "r²SCAN+rVV10 single point on a slab in our DFT code, with a search for lower electronic states, 2 runs (64 to 73 atoms): 156 to 555 s each on 16 vCPUs (AMD EPYC, Intel Xeon).", "optB88-vdW single point on a slab in our DFT code, with a search for lower electronic states, 2 runs (64 to 73 atoms): 51 to 107 s each on 16 vCPUs (AMD EPYC).", "RPBE single point on a slab in our DFT code, with a search for lower electronic states, 2 runs (64 to 73 atoms): 42 to 97 s each on 16 vCPUs (AMD EPYC, Intel Xeon).", "searches for saddles and their ends with a learned potential, and not DFT (73 atoms): 20 s on one shared H100.", "rev-vdW-DF2 force constants of an adsorbate by finite differences in our DFT code, 2 runs (73 atoms): 262 to 400 s each on 16 vCPUs (AMD EPYC)."]}